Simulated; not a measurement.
{"subject": "Segregation of Ru in place of Si to the Σ9 (221)[1-10] symmetric tilt boundary of CoSi2 (fluorite)", "series": ["Guests in place of Si at the Σ9 (221)[1-10] symmetric tilt boundary of CoSi2 (fluorite), in which the guest changes", "Ru in place of Si at the grain boundaries of CoSi2 (fluorite), in which the boundary changes"], "method": "Plane-wave PAW r²SCAN in our DFT code, at a cutoff of 510 eV, with no spin–orbit coupling, zero-point energy or entropy. The periodic cell has 252 sites and one guest for every 1.27 nm² of the boundary, 11.3 Å from its images. Its size is fixed, and its second boundary, whose atoms are held, is 12.5 Å away. The learned potential PET-MAD proposed forms at the boundary from 55 starts. r²SCAN relaxed 6 of those forms, mostly the likeliest to be lowest. The perfect crystal, in a cell of 96 sites, was searched likewise. Throughout, the perfect crystal included, the guest replaces one Si atom. It may prefer another sort of site, which isn't compared here. A guest beside a vacancy wasn't tried, and a large one may lie lower there. Relaxations ran to 0.015 eV/Å, looser than the program's default, on 4 k-points with a Gaussian smearing of 0.25 eV. Each energy is a single point on 20 k-points, at a smearing of 0.15 eV, with a search for lower electronic states, extrapolated to no smearing. In those the program solves a few k-points and interpolates to the rest, which isn't its default, and the search's trials take a coarser mesh. The other cells' meshes are about as dense. The other methods are such single points on r²SCAN's lowest structures, scaled to their own volume of CoSi2: PBEsol (390 eV, lengths × 0.9993) and RPBE (390 eV, lengths × 1.0144). Neighbours are an element's atoms up to 1.25 times as far as its nearest. A segregation energy is a form's energy less that of the guest's lowest form in the perfect crystal, so a negative one means that the boundary binds it. Whether the guest would dissolve or precipitate isn't tested.", "known_errors": "In our tests on 6 cases in conducting compounds, twice the area moved the lowest segregation energy by 0.03 eV on average (3% of the mean size, and at most 0.05 eV), and the change in the work of separation by 0.02 eV on average (2% of the mean size, and at most 0.03 eV). Harder searches on other potentials found a form over 0.05 eV lower, in the bulk or at the boundary, in 1 of 20 random cases, and on the faces in 1 of 20. The wider cells were of NiAl, RuAl and TiN, the searches were in those, ZrN and TaN, and neither had a silicide or an antisite. ", "lab_check": "Too few measurements could be compared to pass or fail our segregation energies in conducting compounds. Against the only one, a loosely measured free energy in NiAl, r²SCAN bound the guest too strongly, by 438% of the measured size.", "clean_boundary": {"method": "r²SCAN", "crystal": "fluorite", "sigma": 9, "disorientation_deg": 38.94, "energy_J_m2": 0.974, "excess_volume_A": 0.09, "work_of_separation_J_m2": 2.75, "roomiest_hole_radius_A": 2.41, "roomiest_hole_radius_in_the_bulk_A": 2.3, "repeat_in_coincidence_cells": 1, "found_by": "A search of 718 trials on interatomic potentials, ranked by the learned PET-MAD, varied the grains' slide, the boundary's number of atoms and its repeat, at the crystal's composition. r²SCAN relaxed the lowest candidates, and this is the lowest of those that ended soundly, or the simplest that ties with it. Another form lies within 3% of its energy."}, "in_the_perfect_crystal": [{"form": "in place of Si", "r²SCAN": {"site_without_the_guest": {"neighbours": "4 Co at a mean 2.30 Å and 6 Si at a mean 2.66 Å", "Voronoi_volume_A3": 13.5}, "guest_to_neighbours_A": {"Co": [2.3, 2.31, 2.31, 2.31], "Si": [2.68, 2.68, 2.68, 2.68, 2.68, 2.68]}, "guest_Voronoi_volume_A3": 13.7, "largest_move_of_the_host_A": 0.03, "guest_Bader_charge_e": -0.09}}], "at_the_boundary": [{"form": "off its site, 0.8 Å from the plane, with one Si site left empty 2.9 Å away", "such_places_per_nm2": 4.72, "r²SCAN": {"site_without_the_guest": {"neighbours": "3 Co at a mean 2.24 Å and 4 Si at a mean 2.53 Å", "Voronoi_volume_A3": 14.2}, "guest_off_that_site_A": 2.94, "guest_to_neighbours_A": {"Si": [2.36, 2.39, 2.48, 2.55, 2.58, 2.61, 2.84, 2.92], "Co": [2.64, 2.69, 2.78, 2.78, 2.85, 2.85, 2.9]}, "guest_Voronoi_volume_A3": 12.3, "largest_move_of_the_host_A": 1.12, "guest_Bader_charge_e": -0.48, "segregation_energy_eV": -1.21}}, {"form": "off its site, 0.8 Å from the plane, with one Si site (the tightest) left empty 2.4 Å away", "such_places_per_nm2": 4.72, "r²SCAN": {"site_without_the_guest": {"neighbours": "4 Co at a mean 2.22 Å and 5 Si at a mean 2.61 Å", "Voronoi_volume_A3": 12.9}, "guest_off_that_site_A": 2.43, "guest_to_neighbours_A": {"Si": [2.49, 2.5, 2.55, 2.56, 2.59, 2.6, 2.83, 2.91, 3.09], "Co": [2.64, 2.76, 2.77, 2.77, 2.77, 3.04, 3.05]}, "guest_Voronoi_volume_A3": 13.1, "largest_move_of_the_host_A": 0.27, "guest_Bader_charge_e": -0.25, "segregation_energy_eV": -0.08}}, {"form": "off its site, 0.8 Å from the plane, with one Si site left empty 2.8 Å away", "such_places_per_nm2": 4.72, "r²SCAN": {"site_without_the_guest": {"neighbours": "4 Co at a mean 2.29 Å and 6 Si at a mean 2.60 Å", "Voronoi_volume_A3": 12.9}, "guest_off_that_site_A": 2.81, "guest_to_neighbours_A": {"Si": [2.43, 2.48, 2.49, 2.51, 2.56, 2.71, 2.9, 2.97], "Co": [2.75, 2.75, 2.8, 2.84, 2.87, 3.01, 3.09]}, "guest_Voronoi_volume_A3": 13.2, "largest_move_of_the_host_A": 0.33, "guest_Bader_charge_e": -0.37, "segregation_energy_eV": 0.05}}, {"form": "in place of Si, 2.8 Å from the plane", "such_places_per_nm2": 4.72, "r²SCAN": {"site_without_the_guest": {"neighbours": "4 Co at a mean 2.27 Å and 6 Si at a mean 2.69 Å", "Voronoi_volume_A3": 13.5}, "guest_to_neighbours_A": {"Co": [2.24, 2.3, 2.31, 2.31], "Si": [2.64, 2.69, 2.69, 2.69, 2.78, 2.78]}, "guest_Voronoi_volume_A3": 13.8, "largest_move_of_the_host_A": 0.07, "guest_Bader_charge_e": -0.06, "segregation_energy_eV": 0.15}}, {"form": "off its site, 0.9 Å from the plane, with one Si site left empty 2.7 Å away", "such_places_per_nm2": 4.72, "r²SCAN": {"site_without_the_guest": {"neighbours": "4 Co at a mean 2.32 Å and 6 Si at a mean 2.61 Å", "Voronoi_volume_A3": 13.1}, "guest_off_that_site_A": 2.73, "guest_to_neighbours_A": {"Si": [2.44, 2.47, 2.5, 2.52, 2.54, 2.76, 2.85, 2.99, 3.01], "Co": [2.74, 2.78, 2.84, 2.86, 2.87, 2.96, 2.98]}, "guest_Voronoi_volume_A3": 13.3, "largest_move_of_the_host_A": 0.32, "guest_Bader_charge_e": -0.34, "segregation_energy_eV": 0.18}}, {"form": "off its site, 0.4 Å from the plane, with one Si site (the roomiest) left empty 2.7 Å away", "such_places_per_nm2": 4.72, "r²SCAN": {"site_without_the_guest": {"neighbours": "4 Co at a mean 2.36 Å and 6 Si at a mean 2.69 Å", "Voronoi_volume_A3": 14.7}, "guest_off_that_site_A": 2.66, "guest_to_neighbours_A": {"Si": [2.42, 2.43, 2.49, 2.51, 2.55, 2.55, 2.56], "Co": [2.61, 2.65, 2.69, 2.77, 2.95]}, "guest_Voronoi_volume_A3": 13.3, "largest_move_of_the_host_A": 0.24, "guest_Bader_charge_e": -0.49, "segregation_energy_eV": 0.42}}], "lowest_form": {"segregation_energy_eV": {"r²SCAN": -1.21, "PBEsol": -1.41, "RPBE": -1.26}, "agreement": "The methods agree on the sign. In r²SCAN, PBEsol and RPBE the boundary binds the guest. They span 0.20 eV, or 14% of the largest.", "second_code": "On the same structures and the relaxations' k-points, VASP's r²SCAN differs from our DFT code's by +0.019 eV, or 1.6% of the value."}, "cohesion": {"method": "The cell is parted at the weakest cut that was found for the clean boundary (others may be as weak) by 13 Å of vacuum, with a dipole correction, and relaxed. The change in the work of separation is the guest's energy on the faces less that in its lowest form at the boundary (Rice and Wang's measure), so a positive one strengthens it and a negative one embrittles it. This is ideal brittle parting, with no plasticity, and it matters only as far as the guest gathers there. r²SCAN relaxed 3 of the potential's forms on the faces.", "lab_check": "Too few measurements could be compared to pass or fail our changes to cohesion in conducting compounds. r²SCAN had the right sign for 0 of 2 guests that mechanical tests find to strengthen NiAl's boundaries, or for 2 of 2 with the guest left where the cut finds it. No other compound was checked.", "with_the_guest_in_its_lowest_form_on_or_just_under_either_face": {"form": "1.1 Å beneath the outermost plane of a face that ends in Co and Si, though open to the vacuum, with one Si site left empty on the other face", "r²SCAN": {"site_without_the_guest": {"neighbours": "3 Co at a mean 2.28 Å and 3 Si at a mean 2.57 Å"}, "guest_to_neighbours_A": {"Si": [2.4, 2.4, 2.41, 2.41, 2.42, 2.42], "Co": [2.64, 2.64, 2.65, 2.66]}, "largest_move_of_the_host_A": 0.19, "guest_Bader_charge_e": -0.72, "change_in_work_function_eV": -0.01, "segregation_energy_eV": -0.92}, "change_in_work_of_separation_eV_per_guest": {"r²SCAN": 0.29, "PBEsol": 0.53, "RPBE": 0.36}, "at_this_coverage": {"r²SCAN": {"J_m2": 0.04, "percent_of_the_clean_work": 1.3}}, "agreement": "The methods agree on the sign. In r²SCAN, PBEsol and RPBE it raises the work of separation of the boundary. They span 0.24 eV, or 45% of the largest."}, "with_the_guest_left_where_that_cut_finds_it": "the same form"}, "structure": {"about": "The lowest form at the boundary, relaxed in r²SCAN, in Å, from the guest outwards. The boundary is normal to z.", "cell": [[11.276, 0.0, 0.0], [0.0, 11.276, 0.0], [0.0, 0.0, 24.979]], "atoms": "Ru 0.00 0.00 0.00; Si -1.76 -1.58 0.00; Si -1.64 1.17 1.28; Si 0.33 -1.38 -2.03; Si -1.60 1.62 -1.13; Si 2.22 1.30 0.09; Si 2.22 -1.38 -0.06; Co 0.44 2.18 1.41; Co 0.28 -2.67 -0.23; Co 0.57 2.43 -1.23; Co -1.57 -0.27 -2.28; Si 0.31 -2.07 1.92; Co -1.57 -0.83 2.23; Co 2.09 0.11 -1.94; Co 2.06 -0.44 1.99; Si 0.21 0.44 2.88; Si 0.22 0.97 -2.88; Si 0.29 4.14 0.21; Si -3.49 -1.43 -1.96; Si -1.58 -3.98 -0.61; Si -1.58 3.56 1.91; Co -3.52 2.30 1.37; Si -3.52 0.37 2.74; Si 2.11 -3.90 -0.63; Si -3.49 -2.11 1.86; Si -1.63 -2.17 -3.60; Co 0.31 -3.40 -2.96; Co -3.54 -2.82 -0.29; Si -3.51 0.94 -2.73; Si 3.94 -1.35 -1.93; Si 2.15 3.61 1.93; Co 3.88 2.17 1.40; Si 2.15 -2.10 -3.57; Si -1.59 4.09 -1.61; Co -3.50 2.77 -1.38; Si 0.27 2.92 3.65; Co 3.74 2.54 -1.30; Si 0.26 -4.61 0.99; Si 3.95 -2.02 1.85; Si -1.65 0.35 -4.51; Si -1.63 -2.72 3.63; Si -1.64 -0.25 4.53; Co 4.00 -2.75 -0.26; Si 0.28 3.41 -3.46; Si 2.12 4.13 -1.63; Si 4.05 0.38 2.78; Si 2.13 0.39 -4.46; Si 2.13 -2.65 3.61; Si 2.12 -0.20 4.49; Si 4.05 0.93 -2.80; Co 0.29 -3.95 3.19; Co 0.24 1.04 5.01; Co 0.25 1.62 -4.97; Si -3.51 4.25 0.23; Si -5.38 -1.44 -0.05; Co -1.56 5.33 0.47; Si -5.40 1.04 1.17; Si -1.61 -4.65 -2.84; Si 3.96 4.15 0.22; Si -5.42 1.59 -1.10; Co -3.51 -3.44 -3.03; Co 2.11 5.42 0.45; Si -3.52 2.92 3.62; Co -5.39 -0.30 -2.28; Co -5.38 -0.88 2.25; Si 2.14 -4.72 -2.81; Si -3.52 -4.69 0.99; Si 0.25 -2.80 -5.28; Co 3.96 -3.38 -2.96; Co -1.62 4.17 4.05; Si -3.51 3.46 -3.53; Si -1.65 2.29 5.39; Si -1.60 -5.22 2.74; Si 3.99 2.89 3.63; Co -3.51 1.01 4.92; Co -1.63 -1.55 -5.76; Co -3.50 -4.00 3.17; Si 3.99 -4.64 1.00; Co 2.14 4.19 4.08; Si 2.13 2.29 5.40; Co -3.51 1.61 -4.91; Co -1.58 4.68 -3.85; Si 0.24 -0.28 -6.25; Si 2.13 -5.22 2.73; Si -1.63 2.87 -5.33; Co 2.13 -1.52 -5.71; Si 3.98 3.40 -3.47; Si 0.24 -0.84 6.31; Si 0.24 -3.36 5.41; Co 3.97 -3.92 3.17; Si 2.13 2.87 -5.35; Co 2.12 4.67 -3.89; Co -1.64 -2.11 5.86; Co 4.00 1.00 4.95; Co 2.12 -2.08 5.82; Co 4.00 1.59 -4.92; Si -5.45 3.51 1.90; Si -5.43 -3.99 -0.60; Si -5.39 -2.18 -3.60; Si 0.27 -5.30 -4.40; Si -3.51 -2.81 -5.29; Si -5.47 4.04 -1.61; Si -5.37 0.35 -4.51; Si -5.39 -0.26 4.51; Si -5.38 -2.74 3.64; Si 0.25 5.44 4.54; Si -3.51 -0.29 -6.24; Si 4.01 -2.80 -5.28; Si -3.52 -0.85 6.30; Si -3.51 -3.37 5.39; Si 0.24 1.64 7.20; Si 4.01 -0.28 -6.26; Si 0.25 2.25 -7.14; Si 4.01 -0.85 6.30; Si 4.01 -3.36 5.41; Co -5.45 5.32 0.48; Si -5.41 -4.67 -2.83; Si -3.51 -5.36 -4.38; Si -3.52 5.41 4.53; Co -5.41 4.16 4.05; Si -5.40 2.27 5.38; Si 3.99 -5.31 -4.39; Si -5.41 -5.22 2.74; Si -1.64 -3.44 -7.06; Co -5.39 -1.55 -5.76; Si -1.64 4.80 6.27; Co 0.25 -4.68 -6.59; Si -5.40 2.86 -5.33; Si 2.13 -3.41 -7.05; Si -3.52 1.63 7.15; Co -5.43 4.67 -3.86; Si 4.01 5.46 4.53; Si -1.63 -0.88 -7.96; Si 2.13 4.81 6.29; Si -3.51 2.24 -7.10; Co -5.39 -2.12 5.87; Si 2.12 -0.88 -7.94; Co -1.64 2.90 7.58; Si -1.63 5.32 -6.14; Si 4.00 1.63 7.16; Si -1.64 -1.51 8.07; Co 2.12 2.90 7.58; Si -1.64 -3.98 7.23; Si 2.13 5.33 -6.16; Si 2.12 -1.50 8.05; Si 4.00 2.24 -7.11; Co 0.24 0.38 -8.46; Co -1.64 3.50 -7.56; Si 2.12 -3.96 7.21; Co 0.24 -5.22 6.77; Co 0.24 -0.25 8.55; Co 2.13 3.50 -7.57; Co -3.51 -4.71 -6.58; Co 4.00 -4.68 -6.58; Si 0.24 4.14 8.03; Si -1.64 1.01 8.90; Co -3.52 0.38 -8.45; Si 2.12 1.01 8.91; Si -1.64 1.63 -8.92; Co -3.52 -5.23 6.76; Co -3.52 -0.24 8.54; Si 0.24 4.76 -7.97; Si 2.12 1.63 -8.93; Co 4.00 0.38 -8.45; Co 4.01 -5.21 6.76; Co 4.00 -0.24 8.54; Si -5.39 -3.44 -7.06; Si -5.40 4.79 6.27; Si -5.39 -0.88 -7.96; Si -3.52 4.13 8.03; Si 0.24 -4.03 -8.81; Co -5.40 2.90 7.58; Si -5.40 5.32 -6.15; Co -1.64 -2.77 -9.25; Si -5.40 -1.51 8.07; Si 0.24 -1.54 -9.72; Si -5.39 -3.98 7.23; Co 2.12 -2.77 -9.25; Si 4.00 4.14 8.03; Si 0.24 -2.12 9.66; Co -5.39 3.49 -7.56; Si -3.52 4.75 -7.97; Si 0.24 -4.67 8.93; Si 4.01 4.76 -7.97; Co -1.64 -3.38 9.54; Si -3.52 -4.04 -8.81; Co 2.12 -3.38 9.52; Si -3.52 -1.54 -9.72; Si -5.40 1.01 8.90; Si 4.00 -4.04 -8.81; Si -3.52 -2.12 9.66; Si -1.64 3.48 9.78; Si -5.39 1.63 -8.92; Si 2.12 3.48 9.78; Si 4.00 -1.54 -9.72; Si 0.24 0.96 -10.62; Si 4.00 -2.12 9.66; Si -3.52 -4.67 8.93; Si -1.64 4.12 -9.75; Si 2.12 4.12 -9.75; Si 0.24 0.28 10.84; Si 4.00 -4.67 8.93; Co -5.39 -2.78 -9.26; Si -3.52 0.96 -10.61; Co -1.64 1.61 11.05; Co 0.24 4.71 10.30; Co 2.12 1.61 11.05; Si 4.00 0.96 -10.62; Si -3.52 0.28 10.84; Co -5.40 -3.38 9.55; Co 0.24 5.39 -10.22; Si 4.00 0.28 10.84; Co -1.64 2.26 -11.22; Co 2.12 2.26 -11.23; Si -1.64 -4.65 -10.58; Si -5.40 3.48 9.78; Si 2.12 -4.64 -10.58; Si 0.24 2.78 11.41; Si -1.64 -2.16 -11.45; Si 2.12 -2.16 -11.45; Co -3.52 4.71 10.30; Si 0.24 3.52 -11.33; Si -5.40 4.12 -9.75; Si -1.64 -5.41 10.58; Co 4.00 4.71 10.30; Co 0.24 -0.92 -11.97; Si 2.12 -5.41 10.58; Co -3.52 5.38 -10.22; Co 4.00 5.39 -10.22; Si 0.24 -2.86 11.89; Si -3.52 2.78 11.41; Si -1.64 0.22 -12.25; Si -3.52 3.52 -11.33; Si 4.00 2.78 11.41; Co -5.40 1.61 11.05; Si 2.12 0.22 -12.25; Co -3.52 -0.92 -11.97; Si 4.00 3.52 -11.33; Co 4.00 -0.92 -11.97; Co -5.40 2.26 -11.22; Si -3.52 -2.86 11.89; Si -5.40 -4.65 -10.58; Si -5.40 -2.16 -11.45; Si 4.00 -2.86 11.89; Co -1.64 -4.03 12.25; Si -5.40 -5.41 10.58; Co 2.12 -4.03 12.25; Si -5.40 0.22 -12.25; Si 0.24 -5.36 12.47; Co -5.40 -4.03 12.25; Si -3.52 -5.36 12.47; Si 4.00 -5.36 12.47"}, "run_times": ["relaxations with the learned potential PET-MAD, which propose the guest's sites, 3 runs (96 to 252 atoms): 38 to 774 s each on 16 vCPUs (AMD EPYC, Intel Xeon).", "r²SCAN relaxation in our DFT code, 3 runs (96 atoms): 70 to 188 s each on 8 vCPUs (AMD EPYC, Intel Xeon).", "r²SCAN single point, with a search for lower electronic states, in our DFT code, 2 runs (96 atoms): 477 to 795 s each on 8 vCPUs (AMD EPYC).", "PBEsol stresses of the perfect crystal, for its lattice, in our DFT code (3 atoms): 6 s on 16 vCPUs (AMD EPYC).", "PBEsol single point, with a search for lower electronic states, in our DFT code, 2 runs (96 atoms): 176 to 221 s each on 8 vCPUs (AMD EPYC).", "RPBE stresses of the perfect crystal, for its lattice, in our DFT code (3 atoms): 6 s on 16 vCPUs (AMD EPYC).", "RPBE single point, with a search for lower electronic states, in our DFT code, 2 runs (96 atoms): 163 to 270 s each on 8 vCPUs (AMD EPYC).", "r²SCAN relaxation in our DFT code (252 atoms): 13 s on one H200.", "r²SCAN relaxation in our DFT code, 8 runs (252 atoms): 284 to 978 s each on 16 vCPUs (AMD EPYC, AMD EPYC 9755, Intel Xeon).", "r²SCAN single point, with a search for lower electronic states, in our DFT code, 2 runs (252 atoms): 66 to 96 s each on one H200.", "r²SCAN single point, with a search for lower electronic states, in our DFT code, 7 runs (252 atoms): 67 to 115 s each on one H100.", "PBEsol single point, with a search for lower electronic states, in our DFT code, 2 runs (252 atoms): 42 to 48 s each on one H100.", "PBEsol single point, with a search for lower electronic states, in our DFT code, 2 runs (252 atoms): 31 to 41 s each on one H200.", "RPBE single point, with a search for lower electronic states, in our DFT code, 2 runs (252 atoms): 35 to 52 s each on one H100.", "RPBE single point, with a search for lower electronic states, in our DFT code, 2 runs (252 atoms): 40 to 48 s each on one H200.", "r²SCAN relaxation in our DFT code, 4 runs (252 atoms): 19 to 32 s each on one H100."]}